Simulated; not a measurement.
{"formula": "Ru2HfGa", "space_group": "Fm-3m", "property": "relaxed structure and formation energy", "method": {"name": "r²SCAN", "program": "dft", "known_error": "On alloys and other crystals with few anions or none in our tests, it missed measured formation enthalpies by 0.05 eV per atom and volumes by 1.5% on average. Its competing phases and elements may have used any of our builds. Put on one zero, their energies agreed within 0.13 meV per atom in nine of ten, but about one magnetic run in fifty ended in another state."}, "notes": ["A learned potential took the relaxation's first steps, and DFT finished it. No distortion of lower symmetry was looked for, except any that an order of spins or orbitals brings, so the crystal may be unstable against one.", "The values with spin–orbit coupling rest on a further run, with no atom moved. All the others leave it out.", "The hull is built from a list of measured and predicted phases of these elements, in the same method. Most of those were relaxed by a learned potential and then loosely by DFT, which in a few left the potential's cell as it was.", "In our tests the cohesive energies of 22 transition metals missed by 0.4 eV per atom on average, and a compound carries its elements' errors in proportion.", "The states at the Fermi level are averaged over about 0.1 eV.", "The formation energy is relative to hcp Ru, hcp Hf and α-Ga.", "Our list of phases has no other structure of this formula, so none was compared.", "The relaxed crystal is itself among the listed phases, one from the Materials Project."], "structure": {"cell": {"a": 6.235}, "sites": [["Ru", "8c", 0.25, 0.25, 0.25], ["Hf", "4a", 0, 0, 0], ["Ga", "4b", 0.5, 0.5, 0.5]], "relaxed_in": "r²SCAN", "before_relaxation": {"source": "a calculated one from the Materials Project", "space_group": "Fm-3m", "cell": {"a": 6.23}, "sites": [["Ru", "8c", 0.25, 0.25, 0.25], ["Hf", "4a", 0, 0, 0], ["Ga", "4b", 0.5, 0.5, 0.5]]}}, "values": {"formation_energy_eV_per_atom": -0.642, "energy_above_hull_meV_per_atom": 17, "cohesive_energy_eV_per_atom": 6.09, "band_gap_eV": 0.0, "states_at_fermi_level_per_eV_per_atom": 0.88, "unenhanced_sommerfeld_coefficient_mJ_per_K2_per_mol_of_atoms": 2.08, "density_g_per_cm3": 12.34, "volume_Å3_per_atom": 15.15, "magnetic_order": "none", "formation_energy_with_spin_orbit_eV_per_atom": -0.646, "band_gap_with_spin_orbit_eV": 0.0, "states_at_fermi_level_with_spin_orbit_per_eV_per_atom": 0.9, "dimensions_of_bonding": 3, "is_polar": false, "nearest_neighbours_Å": {"Ru–Ga": 2.7, "Ru–Hf": 2.7}, "neighbours": {"Ru": "4 Hf at 2.70 Å, 4 Ga at 2.70 Å and 6 Ru at 3.12 Å", "Hf": "8 Ru at 2.70 Å and 6 Ga at 3.12 Å", "Ga": "8 Ru at 2.70 Å and 6 Hf at 3.12 Å"}, "lowest_mixture_of_other_formulas": [{"formula": "HfRu3Ga2", "space_group": "P-3m1", "share_of_atoms": 0.6, "formation_energy_eV_per_atom": -0.582, "structure_is_from": "Alexandria"}, {"formula": "Hf3Ru4Ga", "space_group": "R-3m", "share_of_atoms": 0.4, "formation_energy_eV_per_atom": -0.774, "structure_is_by_analogy": true}], "energy_above_that_mixture_meV_per_atom": 17}, "notes_on_the_results": {"notes": ["No lower state came from starting with parallel or opposed spins."]}, "run_times": {"relaxation_and_ground_state": ["The learned potential PET-MAD, first guess at the structure, which DFT may not use (4 atoms): 13 s on 4 vCPUs (AMD EPYC).", "r²SCAN single point, 15 runs: from 5 s (4 atoms, 5×5×5 k-mesh, spin-polarised) to 22 s (8 atoms, 256 k-points, spin-polarised, light settings) on 4 vCPUs (Intel Xeon), summing to 3.0 min.", "r²SCAN relaxation, 2 runs (4 atoms): 9 s (9×9×9 k-mesh, 5 steps) and 15 s (15×15×15 k-mesh, 2 steps) on 4 vCPUs (Intel Xeon).", "r²SCAN single point with band energies (4 atoms, 9×9×9 k-mesh, bands at 132 k-points): 11 s on 4 vCPUs (Intel Xeon).", "r²SCAN single point with density of states (4 atoms, 13×13×13 k-mesh): 14 s on 4 vCPUs (Intel Xeon).", "r²SCAN+SOC single point with density of states (4 atoms, 13×13×13 k-mesh): 6 s on 16 vCPUs (AMD EPYC).", "Together these used 18 vCPU-minutes."]}}